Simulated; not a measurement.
{"formula": "Ba4Pd2Au", "space_group": "I-42d", "property": "electric field gradients and quadrupole couplings", "method": {"name": "r²SCAN", "program": "our DFT code", "known_error": "These runs use's own PAW data, which differ from the ground state's."}, "notes": ["The gradients are for atoms at rest. Vzz is the tensor's principal value of largest size. A coupling is the size of eQVzz/h, for the isotope's tabulated quadrupole moment Q (Stone, IAEA, INDC(NDS)-0833, 2021).", "Spin–orbit coupling is left out, which can move the gradients at and beside Au. In our tests it moved some heavy elements' by next to nothing, and Bi's in Bi₂Se₃ by over half."], "caution": "Some of these results are doubtful; see the notes after them.", "values": {"sites": {"Ba": {"Vzz_1e21_V_per_m2": -3.4, "asymmetry": 0.12, "isotope": "137Ba", "quadrupole_coupling_size_MHz": 19.4, "highest_NQR_line_MHz": 9.73}, "Pd": {"Vzz_1e21_V_per_m2": -5.35, "asymmetry": 0.43, "isotope": "105Pd", "quadrupole_coupling_size_MHz": 85.5, "highest_NQR_line_MHz": 24.8}, "Au": {"Vzz_1e21_V_per_m2": -12.7, "asymmetry": 0.0, "Vzz_axis": "along c", "isotope": "197Au", "quadrupole_coupling_size_MHz": 167, "highest_NQR_line_MHz": 83.7}}}, "structure": {"cell": {"a": 9.938, "c": 9.821}, "sites": [["Ba", "16e", 0.0645, 0.184, 0.3172], ["Pd", "8d", 0.3706, 0.25, 0.125], ["Au", "4a", 0, 0, 0]], "relaxed_in": "r²SCAN", "starting_structure": "a calculated one from the Alexandria database"}, "ground_state": {"method": "r²SCAN", "program": "our DFT code", "energy_above_hull_meV_per_atom": 13, "magnetic_order": "none"}, "notes_on_the_results": {"notes": ["By Löwdin's projections in our DFT code, Au's d orbitals hold 9.71 electrons, and dxy + dx²−y² − (dxz + dyz)/2 − dz² is −0.02, with z along the axis of Vzz. These counts move charge from anions to cations, so they compare only between sites with like neighbours, and to about 0.03 electron. A positive imbalance makes Vzz more positive, but uneven p orbitals, which aren't counted, often outweigh it.", "The gradient at Pd is what is left of large parts that cancel. In our repeats of gradients over 0.3 × 10²¹ V/m² that passed our other checks, our DFT code's and VASP's sizes differed by over a quarter at 3 of 36 sites of Pd.", "The gradient at Au is less sure than the known error says. Those of linear gold(I) were 11 to 38% too small, and those of square-planar gold(III) up to 1.9 mm/s off, most of all where the measured one is near zero.", "At Ba and Pd, a coarser mesh of k-points may change the gradient by up to a quarter, or by 0.04 × 10²¹ V/m² where it is small."]}, "run_times": {"this_property": ["Our DFT code, r²SCAN single point with electric field gradients (14 atoms, 8×8×8 k-mesh): 5.3 min on 4 vCPUs (Intel Xeon).", "Our DFT code, r²SCAN single point with electric field gradients on a coarser k-mesh as a check (14 atoms, 192 k-points): 78 s on 4 vCPUs (Intel Xeon).", "Our DFT code, r²SCAN single point (14 atoms, 192 k-points): 67 s on 4 vCPUs (AMD EPYC).", "Together these used 31 vCPU-minutes."]}}